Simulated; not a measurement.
{"formula": "LiSO3F", "space_group": "C2/m", "property": "infrared spectrum", "method": {"name": "r²SCAN+rVV10, from the harmonic vibrations at Γ and the Born charges, with the response to a field in r²SCAN", "program": "dft", "known_error": "In our tests of r²SCAN on 200 measured infrared and Raman lines of 41 crystals, half of the frequencies were within 1.6% and nine in ten within 7%, soft ones worst, but no intensity was compared with a measurement."}, "notes": ["By symmetry, the optical modes are 10Ag + 8Bg, seen in Raman spectra alone; and 6Au + 9Bu, seen in infrared spectra alone.", "Only a few kinds of bond are examined in naming a mode's motion, so it may also stretch others.", "The lines are at their harmonic, transverse frequencies. Stability away from Γ wasn't calculated. Intensities are areas, averaged over directions and for a mole of the formula as it's written. A relative one has the largest as 100, and is null where symmetry forbids the line. Brackets give the direction of the field that is absorbed. Only the main shares of the kinetic energy are given.", "The remaining notes are on the crystal's structure and ground state.", "The gap in r²SCAN+rVV10 is typically 20 to 30% too narrow, by our tests."], "caution": "Some of these results are doubtful; see the notes after them.", "values": {"infrared_active_lines": 15, "strongest_line_cm-1": 1256, "its_intensity_km_per_mol": 643, "total_intensity_km_per_mol": 2634, "highest_polar_longitudinal_frequency_cm-1": 1413, "lines": [{"frequency_cm-1": 22, "symmetry": "Bg", "relative_intensity": null, "raman_active": true, "kinetic_energy": "O 71%, F 24%", "motion": "turns SO₃F groups"}, {"frequency_cm-1": 99, "symmetry": "Bg", "relative_intensity": null, "raman_active": true, "kinetic_energy": "O 56%, S 24%", "motion": "shifts SO₃F groups"}, {"frequency_cm-1": 108, "symmetry": "Ag", "relative_intensity": null, "raman_active": true, "kinetic_energy": "O 74%, S 15%", "motion": "turns SO₃F groups"}, {"frequency_cm-1": 114, "symmetry": "Bu (⊥ b)", "relative_intensity": 0, "raman_active": false, "kinetic_energy": "O 58%, F 40%", "motion": "turns SO₃F groups"}, {"frequency_cm-1": 115, "symmetry": "Au (∥ b)", "relative_intensity": 1, "raman_active": false, "kinetic_energy": "O 86%", "motion": "turns SO₃F groups"}, {"frequency_cm-1": 121, "symmetry": "Ag", "relative_intensity": null, "raman_active": true, "kinetic_energy": "O 38%, F 35%, S 25%", "motion": "shifts SO₃F groups"}, {"frequency_cm-1": 127, "symmetry": "Bg", "relative_intensity": null, "raman_active": true, "kinetic_energy": "O 67%, F 23%", "motion": "turns SO₃F groups"}, {"frequency_cm-1": 138, "symmetry": "Ag", "relative_intensity": null, "raman_active": true, "kinetic_energy": "F 40%, O 34%, S 25%", "motion": "shifts SO₃F groups"}, {"frequency_cm-1": 156, "symmetry": "Au (∥ b)", "relative_intensity": 0, "raman_active": false, "kinetic_energy": "O 68%, F 30%", "motion": "turns SO₃F groups"}, {"frequency_cm-1": 298, "symmetry": "Bg", "relative_intensity": null, "raman_active": true, "kinetic_energy": "Li 90%"}, {"frequency_cm-1": 310, "symmetry": "Bu (⊥ b)", "relative_intensity": 40, "raman_active": false, "kinetic_energy": "Li 84%"}, {"frequency_cm-1": 367, "symmetry": "Au (∥ b)", "relative_intensity": 15, "raman_active": false, "kinetic_energy": "Li 42%, O 32%, F 26%"}, {"frequency_cm-1": 378, "symmetry": "Bg", "relative_intensity": null, "raman_active": true, "kinetic_energy": "Li 52%, F 29%, O 18%"}, {"frequency_cm-1": 388, "symmetry": "Ag", "relative_intensity": null, "raman_active": true, "kinetic_energy": "O 47%, F 26%, Li 26%", "motion": "bends SO₃F groups"}, {"frequency_cm-1": 392, "symmetry": "Bu (⊥ b)", "relative_intensity": 10, "raman_active": false, "kinetic_energy": "O 46%, Li 31%, F 23%", "motion": "bends SO₃F groups"}, {"frequency_cm-1": 441, "symmetry": "Bu (⊥ b)", "relative_intensity": 29, "raman_active": false, "kinetic_energy": "Li 57%, O 37%"}, {"frequency_cm-1": 445, "symmetry": "Bg", "relative_intensity": null, "raman_active": true, "kinetic_energy": "O 61%, Li 31%", "motion": "bends SO₃F groups"}, {"frequency_cm-1": 456, "symmetry": "Ag", "relative_intensity": null, "raman_active": true, "kinetic_energy": "Li 56%, O 42%"}, {"frequency_cm-1": 467, "symmetry": "Au (∥ b)", "relative_intensity": 25, "raman_active": false, "kinetic_energy": "O 46%, Li 45%"}, {"frequency_cm-1": 548, "symmetry": "Bu (⊥ b)", "relative_intensity": 10, "raman_active": false, "kinetic_energy": "O 56%, F 25%, S 18%", "motion": "bends SO₃F groups"}, {"frequency_cm-1": 554, "symmetry": "Ag", "relative_intensity": null, "raman_active": true, "kinetic_energy": "O 58%, F 26%, S 16%", "motion": "bends SO₃F groups"}, {"frequency_cm-1": 584, "symmetry": "Bu (⊥ b)", "relative_intensity": 0, "raman_active": false, "kinetic_energy": "O 56%, S 24%", "motion": "bends SO₃F groups"}, {"frequency_cm-1": 602, "symmetry": "Au (∥ b)", "relative_intensity": 7, "raman_active": false, "kinetic_energy": "O 67%, S 24%", "motion": "bends SO₃F groups"}, {"frequency_cm-1": 603, "symmetry": "Ag", "relative_intensity": null, "raman_active": true, "kinetic_energy": "O 55%, S 21%", "motion": "bends SO₃F groups"}, {"frequency_cm-1": 638, "symmetry": "Bg", "relative_intensity": null, "raman_active": true, "kinetic_energy": "O 61%, S 20%", "motion": "bends SO₃F groups"}, {"frequency_cm-1": 761, "symmetry": "Ag", "relative_intensity": null, "raman_active": true, "kinetic_energy": "F 53%, S 42%", "motion": "stretches S–F"}, {"frequency_cm-1": 778, "symmetry": "Bu (⊥ b)", "relative_intensity": 45, "raman_active": false, "kinetic_energy": "F 51%, S 42%", "motion": "stretches S–F"}, {"frequency_cm-1": 1097, "symmetry": "Bu (⊥ b)", "relative_intensity": 32, "raman_active": false, "kinetic_energy": "O 88%", "motion": "stretches S–O symmetrically"}, {"frequency_cm-1": 1104, "symmetry": "Ag", "relative_intensity": null, "raman_active": true, "kinetic_energy": "O 90%", "motion": "stretches S–O symmetrically"}, {"frequency_cm-1": 1256, "symmetry": "Bu (⊥ b)", "relative_intensity": 100, "raman_active": false, "kinetic_energy": "O 58%, S 42%", "motion": "stretches S–O antisymmetrically"}, {"frequency_cm-1": 1273, "symmetry": "Ag", "relative_intensity": null, "raman_active": true, "kinetic_energy": "O 57%, S 43%", "motion": "stretches S–O antisymmetrically"}, {"frequency_cm-1": 1334, "symmetry": "Bg", "relative_intensity": null, "raman_active": true, "kinetic_energy": "O 55%, S 45%", "motion": "stretches S–O antisymmetrically"}, {"frequency_cm-1": 1338, "symmetry": "Au (∥ b)", "relative_intensity": 94, "raman_active": false, "kinetic_energy": "O 57%, S 43%", "motion": "stretches S–O antisymmetrically"}]}, "structure": {"cell": {"a": 8.436, "b": 7.458, "c": 4.649, "beta": 92.42}, "sites": [["Li", "4g", 0, 0.1929, 0], ["S", "4i", 0.2915, 0, 0.2948], ["O", "4i", 0.1248, 0, 0.1994], ["O", "8j", 0.1267, 0.3361, 0.7642], ["F", "4i", 0.2839, 0, 0.6321]], "relaxed_in": "r²SCAN+rVV10", "starting_structure": "a measured one from the Crystallography Open Database"}, "ground_state": {"method": "r²SCAN+rVV10", "program": "dft", "energy_above_hull_meV_per_atom": 0, "magnetic_order": "none"}, "notes_on_the_results": {"notes": ["The second strongest line, at 1338 cm⁻¹, is 94% as strong as the strongest, so a small error could make them change places.", "The Born charges, as means over directions and each element's atoms, are 1.16 for Li, 3.27 for S, −1.20 for O and −0.84 for F. A line's dipole needn't follow from the mean Born charges, since their principal values run from −2.05 to −0.75 for O and from −1.60 to −0.46 for F.", "The lowest vibration at Γ, at 22 cm⁻¹, is too near zero to tell whether the crystal would distort.", "The remaining notes are on the crystal's structure and ground state.", "Its volume ends 10% smaller and its cell's c ends 7% shorter than in the measured structure from which it began. The calculation leaves out thermal and zero-point expansion."]}, "run_times": {"this_property": ["r²SCAN+rVV10 finite-difference Γ-point phonons with their ground state (12 atoms, 64 k-points): 41 s on 16 vCPUs (AMD EPYC).", "r²SCAN DFPT permittivity and Born charges with their ground state (12 atoms, 64 k-points, further k-points of its own for the field's response): 10 s on 16 vCPUs (AMD EPYC).", "Together these used 14 vCPU-minutes."]}}